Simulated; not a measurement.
{"molecule": "Zr(OMe)4(SMe2)", "what": "The cross section and rate for the ionisation of (dimethyl sulfide)tetramethoxozirconium by electrons, with its polarisability, in the gas", "formula": "C6H18O4SZr", "ligands": {"OMe": "methoxo", "SMe2": "dimethyl sulfide"}, "about": "Each species is calculated as one molecule in vacuum, in its lowest form found. Molecules are chosen to fill series, and some have never been made.", "series": ["The ions of M(OMe)4(SMe2), in the gas", "The ions of Zr(SMe2)X4, in the gas", "The ions of Zr(OMe)4L (L neutral), in the gas"], "method": {"structure": "The lowest form found of the neutral, a singlet, from starts that the learned potential OrbMol-v2 proposed. It was relaxed in ωB97X-D3(BJ), in PySCF.", "cross_section": "The binary-encounter-Bethe (BEB) model of Kim and Rudd (Phys. Rev. A 50, 3954), a formula with no fitted constant, on the binding and kinetic energies of Hartree–Fock orbitals from PySCF 2.15.1. Those are in def2-TZVP. The level with the largest share (87%) of the orbital that ωB97X-D3(BJ)'s ion lacks is moved to ωB97M-V's vertical ionisation energy, as is any that lies above that, and the others keep Hartree–Fock's energies, which are often too deep. The rates depend strongly on those levels, so they're rougher than the peak. It's the total over all the ions that a collision gives, but leaves out excitation followed by autoionisation. Orbitals of like energies are listed together. Atoms beyond Ne have that basis uncontracted, and SBKJC core potentials, after Huo and Kim (Chem. Phys. Lett. 319, 576). Ionisation from those cores is left out.", "on_G₀W₀'s_levels": "The same sum, on ωB97X-D3(BJ)'s orbitals in that basis, with their binding energies from PySCF's G₀W₀ (density-fitted, by analytic continuation), and with no level moved. Each estimates a band of the photoelectron spectrum, without spin–orbit coupling, though beyond about 20 eV a real band often breaks up into satellites. Levels that DFT puts deeper than 40 eV only keep DFT's energies, and are marked so. A level's make-up is Löwdin's, in the free atoms' orbitals.", "dipole_and_polarisability": "ωB97M-V without its VV10 term, in PySCF, with all electrons in x2c-TZVPPall and diffuse functions. The polarisability is the electronic part alone, from the dipole in small static fields."}, "checks_against_measurements": ["On 1 measured peak cross section of a transition metal's compound, BEB on Hartree–Fock's levels is off by 0.30 Å² (2.0%), but that is too few to judge. BEB on G₀W₀'s levels is off by 9.7%.", "The rates, and the cross sections away from the peak, aren't checked.", "On 23 measured first photoelectron bands of transition metals' compounds (mostly closed shells), G₀W₀ is off by a mean of 0.25 eV (2.6%) and at most 0.7 eV, which passes the limit of 5% that was set beforehand. Their deeper levels aren't checked.", "On 16 measured polarisabilities (of hydrides, halides, three metallocenes and OsO4), ωB97M-V is off by a mean of 0.31 Å³ (3.6%), which passes the limit of 6% that was set beforehand, as do its trends. It had no case like this one, so this counts as unchecked."], "vertical_ionisation_energy_eV": {"ωB97M-V": 8.86, "PBE0-D3(BJ)": 8.33, "r²SCAN-D4": 7.92, "B2GP-PLYP-D3(BJ)": 8.81}, "Hartree–Fock_orbitals_[binding_eV,kinetic_eV,electrons]": [[10.0, 28.6, 2, "moved to the ionisation energy"], [11.1, 53.7, 6], [11.3, 49.5, 2], [11.7, 47.6, 4], [12.1, 46.2, 4], [12.6, 27.8, 2], [13.9, 29.1, 2], [15.6, 28.7, 4], [15.6, 43.6, 2], [16.1, 34.5, 6], [16.1, 44.6, 4], [16.2, 41.7, 2], [16.4, 36.0, 4], [16.6, 41.9, 4], [16.7, 35.3, 2], [17.1, 27.9, 4], [22.3, 25.2, 2], [24.1, 43.4, 8], [26.1, 34.0, 2], [29.5, 22.1, 2], [34.6, 69.6, 6], [35.3, 70.3, 2], [41.8, 42.0, 6], [68.7, 27.7, 2], [306.4, 436.0, 12], [558.1, 794.4, 8]], "BEB_cross_section_Å²": {"10 eV": 0.217, "12 eV": 0.869, "15 eV": 3.34, "20 eV": 9.33, "30 eV": 19.0, "50 eV": 27.7, "70 eV": 30.1, "100 eV": 29.9, "200 eV": 24.4, "500 eV": 14.6, "1000 eV": 8.92}, "its_peak": {"eV": 81, "Å²": 30.3}, "BEB_rate_coefficient_for_Maxwellian_electrons_m³_per_s": {"kT = 2 eV": {"value": 5.9e-16, "with_the_methods'_highest_and_lowest_ionisation_energies": [5.9e-16, 8.3e-16]}, "kT = 3 eV": {"value": 4.9e-15, "with_the_methods'_highest_and_lowest_ionisation_energies": [4.9e-15, 5.9e-15]}, "kT = 5 eV": {"value": 3.4e-14, "with_the_methods'_highest_and_lowest_ionisation_energies": [3.4e-14, 3.7e-14]}, "kT = 10 eV": {"value": 1.9e-13, "with_the_methods'_highest_and_lowest_ionisation_energies": [1.9e-13, 2e-13]}}, "on_G₀W₀'s_levels": {"G₀W₀_levels_[binding_eV,kinetic_eV,electrons,make-up]": [[9.1, 38.5, 2, "51% S 3p, 31% O 2p"], [9.6, 57.5, 6, "76% O 2p"], [10.0, 46.4, 2, "53% O 2p"], [10.3, 49.2, 4, "60% O 2p"], [10.7, 48.0, 4, "54% O 2p"], [11.8, 26.9, 2, "48% S 3p, 23% C 2p"], [13.1, 29.9, 2, "55% C 2p, 22% H 1s"], [14.2, 44.1, 2, "37% O 2p, 36% C 2p"], [14.5, 29.9, 4, "56% C 2p, 30% H 1s"], [14.6, 46.4, 4, "40% O 2p, 34% C 2p"], [14.8, 36.8, 6, "45% C 2p, 27% O 2p"], [14.9, 32.3, 4, "50% C 2p, 24% H 1s"], [15.0, 50.2, 2, "50% O 2p, 25% C 2p"], [15.1, 36.4, 4, "42% C 2p, 30% O 2p"], [15.3, 31.1, 2, "47% C 2p, 22% H 1s"], [15.7, 26.0, 4, "50% C 2p, 25% H 1s"], [19.8, 26.4, 2, "30% S 3s, 24% H 1s"], [21.4, 45.4, 8, "35% C 2s, 32% H 1s"], [23.1, 34.9, 2, "52% C 2s, 35% H 1s"], [25.3, 22.0, 2, "37% S 3s, 32% C 2s"], [29.3, 70.3, 8, "61% O 2s"], [36.7, 41.0, 6, "91% Zr 4p"], [60.2, 27.8, 2, "96% Zr 4s", "DFT's"], [280.4, 435.6, 12, "99% C 1s", "DFT's"], [521.9, 793.8, 8, "100% O 1s", "DFT's"]], "BEB_cross_section_Å²": {"10 eV": 0.24, "12 eV": 1.91, "15 eV": 5.12, "20 eV": 12.9, "30 eV": 23.9, "50 eV": 33.2, "70 eV": 35.5, "100 eV": 34.8, "200 eV": 28.0, "500 eV": 16.6, "1000 eV": 10.1}, "its_peak": {"eV": 76, "Å²": 35.6}, "BEB_rate_coefficient_for_Maxwellian_electrons_m³_per_s": {"kT = 2 eV": 9.6e-16, "kT = 3 eV": 7.5e-15, "kT = 5 eV": 4.7e-14, "kT = 10 eV": 2.4e-13}, "agreement": "Its first level, at 9.10 eV, is 3% above ωB97M-V's vertical ionisation energy. Its peak is 17% above that on Hartree–Fock's levels, and its rate at kT = 3 eV is 53% above theirs."}, "in_ωB97M-V": {"dipole_moment_D": 2.21, "mean_polarisability_Å³": 23.8}, "atoms_in_ωB97X-D3(BJ)_Å": "Zr 0.000 0.000 0.000; C -0.673 0.866 3.118; O -0.211 0.365 1.905; H 0.122 1.425 3.644; H -1.527 1.555 2.973; H -1.003 0.047 3.785; C 3.154 -1.029 -0.126; O 1.808 -0.678 -0.120; H 3.734 -0.360 -0.789; H 3.585 -0.963 0.890; H 3.290 -2.065 -0.486; C -0.582 -2.889 -1.090; O -0.958 -1.609 -0.658; H -1.040 -3.668 -0.453; H 0.515 -3.026 -1.060; H -0.918 -3.065 -2.129; C -0.312 2.696 -1.886; O 0.016 1.514 -1.232; H -0.516 2.513 -2.958; H 0.515 3.427 -1.823; H -1.211 3.168 -1.443; C -3.267 0.441 -1.540; S -2.708 0.844 0.116; C -3.453 -0.501 1.039; H -2.817 1.174 -2.222; H -4.363 0.509 -1.604; H -2.918 -0.566 -1.805; H -3.093 -1.458 0.638; H -4.549 -0.440 0.993; H -3.127 -0.398 2.083", "run_times": ["ωB97X-D3(BJ) relaxations of a neutral species, with its vibrations, and its single points in four functionals and with spin–orbit coupling, and its ions at that structure, its Hartree–Fock orbitals and its dipole in small fields, in PySCF (30 atoms): 3,022 s on 16 vCPUs (AMD EPYC).", "ωB97X-D3(BJ) single points of a neutral and its cation, with the neutral's Hartree–Fock orbitals and G0W0 levels, in PySCF (30 atoms): 491 s on 16 vCPUs (AMD EPYC)."]}